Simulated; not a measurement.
{"formula": "Sc2ZrZn9", "space_group": "R-3m", "property": "orbital make-up of the electronic states", "method": {"name": "r²SCAN, with Löwdin's projections of the states", "program": "our DFT code", "known_error": "In our tests on 61 crystals, our DFT code and VASP agreed within 0.05 eV on a centre and 1 point on a share nine times in ten, but another choice of orbitals often changes a share by 10 to 60% of itself, and typically moves a centre by 0.1 eV, or by 0.3 for an early metal's d and 0.7 for a metal's p."}, "notes": ["Our DFT code projects the states on free atoms' orbitals, made orthogonal by Löwdin's method, and our own script averages over energy, so counts and shares are approximate.", "A shell's centre is the mean energy of the middle 80% of its filled states, over all its element's atoms, and its marks are the means around their 10% and 90% points. Its count includes its share of the bonds, so a formally empty shell has one too.", "In our tests against measurement (in arXiv:1505.05245 and arXiv:2007.11150), r²SCAN put the d states of Zn and Cd 1.6 to 3.2 eV too high.", "Energies are from the Fermi level, and states are counted down to −17 eV. A shell may have gaps between its marks, so its centre is a mean and needn't be a level. Weight in a distant band can pull a mark far out, and the centre too.", "Densities of states are of both spins, and are converged to about 5%, except beside narrow peaks and in dips. Those at the Fermi level are averaged over about 0.1 eV, so beside a steep edge they take in its tail.", "The rest of the states lies in shells that aren't named, such as most elements' outer s, or in no orbital, as between the atoms. Most metals' empty p shells aren't projected on, so their neighbours' counts and shares take in part of that weight.", "The d shell of Sc is wide enough to take in part of the neighbours' states, so its weight in the filled states and at the Fermi level can be too high.", "The remaining notes are on the crystal's structure and ground state.", "r²SCAN can give a metal moments that are too large, or that the real one lacks, and can choose the wrong order."], "values": {"filled_shells": {"Sc 3d": {"electrons_per_atom": 2.2, "centre_eV": -1.44, "lower_mark_eV": -5.4, "upper_mark_eV": -0.2}, "Zr 4d": {"electrons_per_atom": 3.7, "centre_eV": -1.62, "lower_mark_eV": -5.7, "upper_mark_eV": -0.2}, "Zn 3d": {"electrons_per_atom": 10.0, "centre_eV": -7.6, "lower_mark_eV": -8.3, "upper_mark_eV": -7.0}}, "states_at_the_fermi_level_per_eV_per_atom": 0.53, "mean_states_per_eV_per_atom_in_ranges_from_the_fermi_level": {"−1.5 to 0 eV": 0.51, "−0.3 to 0 eV": 0.55, "0 to 0.3 eV": 0.51, "0 to 1.5 eV": 0.41}, "shares_at_the_fermi_level_percent": {"Sc 3d": 42, "Zr 4d": 26, "Zn 3d": 2, "the rest": 30}, "states_at_the_fermi_level_per_eV_per_atom_of_its_element": {"Sc 3d": 1.34, "Zr 4d": 1.65, "Zn 3d": 0.014}}, "structure": {"cell": {"a": 5.196, "c": 24.561}, "sites": [["Sc", "6c", 0, 0, 0.1396], ["Zr", "3a", 0, 0, 0], ["Zn", "3b", 0, 0, 0.5], ["Zn", "6c", 0, 0, 0.3345], ["Zn", "18h", 0.1634, 0.8366, 0.2496]], "relaxed_in": "r²SCAN", "starting_structure": "a calculated one from the Alexandria database"}, "ground_state": {"method": "r²SCAN", "program": "our DFT code", "energy_above_hull_meV_per_atom": 34, "magnetic_order": "antiferromagnetic"}, "notes_on_the_results": {"notes": ["Within 1.5 eV of the Fermi level the density of states, per eV and atom and averaged over about 0.1 eV, is highest (0.57) at −0.10 eV. It stays above half of that from −2.18 to +1.48 eV, which reaches beyond those 1.5 eV. Within 1.5 eV of the Fermi level it is lowest (0.28) at the upper end of that range."]}, "run_times": {"this_property": ["Our DFT code, r²SCAN single point with density of states (24 atoms, 196 k-points, 1,352-point k-mesh for the density of states, spin-polarised): 3.5 min on 16 vCPUs (AMD EPYC)."]}}